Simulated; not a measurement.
{"formula": "Ba2HfMoO6", "space_group": "I4/mmm", "property": "magnetic ground state among collinear orders", "method": {"name": "r²SCAN+U (U = 2.7 eV on Mo)", "program": "dft", "known_error": "On oxides and halides with a U in our tests, it told rightly whether a magnet has a net moment or is an antiferromagnet in 158 of 184, missed measured ordered moments by 0.3 μB on average, and gave an order to 10 of 11 that really have none. Its competing phases and elements may have used one too. Put on one zero, their energies agreed within 0.13 meV per atom in nine of ten, but about one magnetic run in fifty ended in another state."}, "notes": ["The moments are spins alone, and a site's is that within a sphere whose radius is about 0.4 of its atom's shortest bond. That holds only a third to three quarters of a 4d or 5d ion's spin.", "The values with spin–orbit coupling rest on a further run, with no atom moved and the spins started along c. All the others leave it out.", "The gap in r²SCAN+U may be too narrow, but a U on Mo or W can also open a gap in a crystal that is really a metal."], "caution": "Some of these results are doubtful; see the notes after them.", "structure": {"cell": {"a": 5.805, "c": 8.376}, "sites": [["Ba", "4d", 0, 0.5, 0.25], ["Hf", "2a", 0, 0, 0], ["Mo", "2b", 0, 0, 0.5], ["O", "4e", 0, 0, 0.2477], ["O", "8h", 0.2542, 0.2542, 0]], "relaxed_in": "r²SCAN+U (U = 2.7 eV on Mo)", "starting_structure": "a calculated one from the Alexandria database"}, "values": {"magnetic_order": "antiferromagnetic", "kind_of_order_is_decided_in_this_method": true, "net_moment_μB_per_formula_unit": 0.0, "site_moments_μB": {"Mo": [1.08, -1.08]}, "with_spin_orbit": {"sizes_of_spin_moments_μB": {"Mo": 1.08}}, "without_it_on_the_same_k_points": {"sizes_of_spin_moments_μB": {"Mo": 1.08}}, "list_of_orders": [{"order": "the ground state's order (spins opposed in none of the Mo–Mo pairs at 5.81 Å and all at 5.87 Å)", "energy_meV_per_magnetic_atom": -43}, {"order": "spins opposed in half of the Mo–Mo pairs at 5.81 Å and half at 5.87 Å", "energy_meV_per_magnetic_atom": -23}, {"order": "spins opposed in all of the Mo–Mo pairs at 5.81 Å and half at 5.87 Å", "energy_meV_per_magnetic_atom": -22}, {"order": "parallel spins", "energy_meV_per_magnetic_atom": 0}]}, "ground_state": {"method": "r²SCAN+U", "program": "dft", "energy_above_hull_meV_per_atom": 7}, "notes_on_the_results": {"notes": ["By their coarse meshes of k-points, the list's energies can be several meV off.", "Spins are parallel out to 5.81 Å, and opposed in all of the Mo–Mo pairs at 5.86 Å and in none at 8.21 Å. The spins form alternating (001) layers, 4.2 Å apart.", "This is the lowest state found from five collinear starts. The list's distances and energies, per Mo, are from rougher runs with fewer k-points, on the structure relaxed from parallel spins. With the two compared states relaxed and with the full k-points, this state lies 44 meV per Mo below parallel spins. The list leaves out the state without moments, which lies at +1305.", "The electrons with a U may settle in several states, and this is the lowest that a search found in this cell."]}}